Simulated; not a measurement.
{"subject": "A step of wet etching: the Ga–N bond of GaCl₂(H₂O)–NHGa(OH)₂(H₂O), attacked in water by HF with H₃O⁺, with 3 further water molecules", "context": "The cluster is a free molecule that stands for one site of GaN, with no lattice to hold it. A metal starts with at most four neighbours here, fewer than it has in many solids, and so may react far more easily than its film. Its levels include its uptake of water, which is taken to be fast, so they aren't like for like with a nonmetal's. It can take up only the case's own few waters, which it shares with any second metal, so it may still have too few. The etchant is met in acidified HF. Clusters and etchants are crossed systematically, so this needn't be a workable etch, and one step's rate isn't a film's etch rate.", "cluster_smiles": "[OH][Ga]([OH])(<-[OH2])[NH:2][Ga:1](<-[OH2])([Cl])[Cl]", "etchant_smiles": "[FH:3].[OH3+]", "numbered_atoms": "1 is the centre, 2 leaves it, and 3 or an atom like it attacks. Protons on N, O, S and halogens are free to move, so the names are of the starting forms.", "total_charge": 1, "method": {"search": "A learned potential (OrbMol-v2), with a correction for the solvent that we fitted to DFT, searched at random for the complexes, intermediates and saddles, with protons passing directly or by way of the other molecules. It kept only paths on which the named etchant breaks the named bond, though a water may bind the centre too, and which leave the cluster's other bonds whole. So an attack by another of the molecules, on another bond or on a capping group may be faster. It also left out structures with a further bridge to a metal, which can be much lower. Most of that search ran on a quicker network that we taught to copy the potential, which then refined the lowest. A second search tried more of the waters on each metal, and other ways of sharing them and their protons, at the minima and saddles of the likelier paths, and a third did so again at those that then seemed to decide the barrier. DFT converged those that seemed clearly lower, and ωB97M-V chose among them. B3LYP-D4 binds each of a metal's ligands about 10 kJ/mol more weakly than ωB97M-V. That, and its liking for H₃O⁺, were then allowed for in choosing those forms, the paths and the side wells. All structures are closed shells, so no path by way of radicals, or of the solid's own electrons and holes, was searched.", "structures_and_vibrations": "B3LYP-D4 in PySCF, in a C-PCM continuum of water with SMD's radii (but at least 2 Å for metals), then converged the lowest candidates, followed each saddle downhill to both its ends by relaxations in short steps, and gave the vibrations, by differences of its forces. Its basis is def2-SVP on H to F, and def2-TZVP on heavier atoms without the main groups' f functions, with diffuse functions on N, chalcogens and halogens. Every structure, vibration and energy here is from DFT or beyond. ", "energies": "Final energies are single points by PySCF, in the def2-TZVPD basis with density fitting, in SMD's continuum of water at 25 °C, with SMD18's radii for Br and I and at least 2 Å for each metal. Elements past Kr have def2's scalar-relativistic core potentials, and there is no other relativity, no spin–orbit coupling and no counterpoise correction. The second continuum is C-PCM, with 1.2 times the van der Waals radii (1.32 Å for H, and at least 2.4 Å for metals) and no surface tensions. The values in a vacuum are on the same structures. There most ions with two or more negative charges don't bind their last electrons, which only the basis holds in. CCSD(T) is a composite estimate of its basis limit in a vacuum, with ωB97M-V's solvation energy added: Hartree–Fock in quadruple zeta, MP2's correlation extrapolated from triple and quadruple zeta (both by PySCF), and Psi4's DLPNO-CCSD(T) less its local MP2 in triple zeta, with its normal cut-offs, but for a tight one on pairs and looser ones on triples. The bases are jun-cc-pV(n+d)Z for H, B to F and Al to Cl, cc-pwCVnZ for the d block, and aug-cc-pwCVnZ less its highest diffuse shell for the heavier p block, with core potentials from Cu on. The d block's outer cores and the heavier p block's d shells are correlated, and other cores are frozen. On 14 small reactions of ours, the local approximation was 0.014 eV (0.6% of their mean size) from canonical CCSD(T) on average, and at most 0.04 eV (3%), and bound every complex a little too weakly.", "charges_and_bond_orders": "Charges, Wiberg's bond orders (both in intrinsic atomic orbitals) and frontier levels are ωB97M-V's in SMD. Atoms are numbered by their lines in that point's own structure, and angles are in degrees.", "free_energies": "A free energy adds to each method's energy the zero-point and thermal terms of a rigid rotor and harmonic oscillator, with Grimme's free-rotor entropy for soft modes, at 1 mol/L. Each state is the lowest arrangement that was found for it, with no symmetry number or entropy of conformers, so values are for one bond. Changes of conformer and of hydrogen bonds, the moves of protons away from an intermediate's centre or within the reactants' and products' complexes, and a metal's uptake of water are all taken to be fast.", "barriers_and_rates": "The barrier is the largest rise in free energy along the path, from the separate reactants, their complex, or any intermediate that is reached before that rise's top. B3LYP-D4, with estimated thermal terms, judges which minima off the path are so reached. But where such a minimum seemed deep enough to raise the barrier, and its way in lay within about 30 kJ/mol of that top, ωB97M-V at 25 °C settles it for all methods. Every method's barrier is along the path that is lowest by ωB97M-V, which needn't be its own lowest. Rates are Eyring's, with no tunnelling or recrossing. The continuum is that of pure water at 25 °C at every temperature, which is a rough stand-in for a hot or concentrated bath, and its own entropy is counted in the energy. Bringing molecules together costs a gas's entropy here, so a barrier from the separate reactants probably grows too fast with temperature, by roughly 15 kJ/mol in 100 K, and these rates give no reliable activation energy."}, "known_errors": "These calculations missed their check against measurements, in every method. On 31 measured rates of molecules in water, ωB97M-V's barriers are 13 kJ/mol (17%) off on average, which is over a hundredfold in rate. It orders 49 of 53 clearly different pairs of molecules' rates rightly, but its differences are about as far off as the measured ones are large. Against 19 etch rates of Si, Ge and their compounds, each taken as one site's barrier, it's 27 kJ/mol (30%) off, and orders only 16 of 21 clear pairs rightly, so it doesn't predict selectivities. Its 22 activation energies are 30 kJ/mol (51%) too low on average. No molecule tested an oxidation, fluoride's attack on Si, or any bond of Si or Ge but Si–O, and nothing tested HfO₂, ZrO₂, a low-k film or any III–V compound but AlN. For metals, ωB97M-V's barriers are 15 kJ/mol (29%) too low on average for eight exchanges on dissolved Al and Ga. Against nine etch rates of metals' oxides they are 44 (54%) too low, and order only 8 of 14 clear pairs rightly. In our own tests, three new searches in place of the one, with an earlier and less thorough way of following them up, moved 102 barriers by 4 kJ/mol (6%) on average, 13 of them by over 10, and by at most 26. Converging and vibrating the structures again in a triple-zeta basis on every atom moved 21 smaller cases' barriers by 1.2 kJ/mol (1.4%) on average, and by at most 4. The forces leave out the grid's response. Adding it, on a finer grid, moved 34 structures' free energies by 0.3 kJ/mol on average (0.4% of a typical barrier), and by at most 3.", "separate_reactants": {"about": "The zero of every level is the cluster alone at 1 mol/L, and the etchant together with its waters at 1 mol/L, each in the continuum. That leaves out the coming together of HF and H₃O⁺ from a dilute bath, whose free energy is +21 kJ/mol by ωB97M-V at 1 mol/L, from three waters round each. The cluster's form has NH₂(Ga)(Ga) and OH(Ga) in place of the named form's NH(Ga)(Ga) and OH₂(Ga), since none was found that is clearly lower by ωB97M-V. Its metal has taken up no more water there, so the other levels include any that it then binds.", "cluster": {"centre": "Ga6", "centre's_charge": 1.06, "centre's_neighbours": [{"atoms": "Ga6–N5", "group": "NH₂(Ga), which leaves", "length_ang": 1.967, "bond_order": 0.54, "charge": -0.95, "hydrogen_bonds_accepted": 0}, {"atoms": "Ga6–O7", "group": "OH", "length_ang": 1.862, "bond_order": 0.61, "charge": -0.86, "hydrogen_bonds_accepted": 1, "angle_from_the_leaving_atom": 102}, {"atoms": "Ga6–Cl8", "group": "Cl", "length_ang": 2.211, "bond_order": 0.84, "charge": -0.42, "hydrogen_bonds_accepted": 0, "angle_from_the_leaving_atom": 110}, {"atoms": "Ga6–Cl9", "group": "Cl", "length_ang": 2.213, "bond_order": 0.82, "charge": -0.42, "hydrogen_bonds_accepted": 0, "angle_from_the_leaving_atom": 109}], "highest_filled_eV": -10.791, "lowest_empty_eV": 0.265}, "etchant_with_its_waters": {"molecules": "HF + H₃O⁺ + 3 H₂O", "highest_filled_eV": -12.274, "imaginary_modes_counted_as_real_per_cm": ["30i"]}}, "mechanism": "binding first: the metal takes a new group, beside its waters or in place of one, and the bond breaks afterwards", "lowest_path_found": [{"point": "the reactants' complex", "molecules": "Ga₂H₁₃NO₆Cl₂²⁺ + F⁻ + 2 H₂O", "free_energy_at_25_C_kJ_per_mol": {"ωB97M-V": -43.7, "PBE0-D3(BJ)": -30.0, "r²SCAN-D4": -44.1, "LC-ωPBE-D3(BJ)": -33.0, "ωB97M-V in C-PCM": -44.3}, "energy_without_thermal_terms_by_ωB97M-V_kJ_per_mol": -132.8, "centre": "Ga6", "centre's_charge": 1.05, "centre's_neighbours": [{"atoms": "Ga6–N5", "group": "NH₂(Ga), which leaves", "length_ang": 1.953, "bond_order": 0.56, "charge": -0.93, "hydrogen_bonds_accepted": 0}, {"atoms": "Ga6–Cl8", "group": "Cl", "length_ang": 2.209, "bond_order": 0.85, "charge": -0.41, "hydrogen_bonds_accepted": 0, "angle_from_the_leaving_atom": 112}, {"atoms": "Ga6–Cl9", "group": "Cl", "length_ang": 2.221, "bond_order": 0.81, "charge": -0.43, "hydrogen_bonds_accepted": 0, "angle_from_the_leaving_atom": 108}, {"atoms": "Ga6–O14", "group": "OH", "length_ang": 1.865, "bond_order": 0.58, "charge": -0.84, "hydrogen_bonds_accepted": 2, "angle_from_the_leaving_atom": 103}]}, {"point": "saddle 1", "what": "Between the two ends of its descents, Ga6–F10 forms.", "unstable_mode_per_cm": "107i", "that_mode_mostly_changes": ["Ga6–F10"], "free_energy_at_25_C_kJ_per_mol": {"ωB97M-V": -31.9, "PBE0-D3(BJ)": -10.6, "r²SCAN-D4": -28.7, "LC-ωPBE-D3(BJ)": -14.5, "ωB97M-V in C-PCM": -40.6}, "energy_without_thermal_terms_by_ωB97M-V_kJ_per_mol": -112.8, "centre": "Ga6", "centre's_charge": 1.03, "centre's_neighbours": [{"atoms": "Ga6–N5", "group": "NH₂(Ga), which leaves", "length_ang": 1.957, "bond_order": 0.55, "charge": -0.93, "hydrogen_bonds_accepted": 0}, {"atoms": "Ga6–Cl8", "group": "Cl", "length_ang": 2.214, "bond_order": 0.84, "charge": -0.42, "hydrogen_bonds_accepted": 0, "angle_from_the_leaving_atom": 116}, {"atoms": "Ga6–Cl9", "group": "Cl", "length_ang": 2.297, "bond_order": 0.69, "charge": -0.47, "hydrogen_bonds_accepted": 1, "angle_from_the_leaving_atom": 101}, {"atoms": "Ga6–F10", "group": "F", "length_ang": 2.569, "bond_order": 0.14, "charge": -0.65, "hydrogen_bonds_accepted": 1, "angle_from_the_leaving_atom": 78}, {"atoms": "Ga6–O12", "group": "OH", "length_ang": 1.865, "bond_order": 0.61, "charge": -0.88, "hydrogen_bonds_accepted": 1, "angle_from_the_leaving_atom": 113}]}, {"point": "intermediate 1", "what": "an intermediate with the bond whole, and a new group other than water on the metal", "molecules": "Ga₂H₉NO₄Cl₂F⁺ + 4 H₂O", "free_energy_at_25_C_kJ_per_mol": {"ωB97M-V": -47.9, "PBE0-D3(BJ)": -34.9, "r²SCAN-D4": -41.8, "LC-ωPBE-D3(BJ)": -35.3, "ωB97M-V in C-PCM": -46.3}, "energy_without_thermal_terms_by_ωB97M-V_kJ_per_mol": -127.8, "centre": "Ga6", "centre's_charge": 1.09, "centre's_neighbours": [{"atoms": "Ga6–N5", "group": "NH₂(Ga), which leaves", "length_ang": 1.953, "bond_order": 0.56, "charge": -0.95, "hydrogen_bonds_accepted": 0}, {"atoms": "Ga6–Cl8", "group": "Cl", "length_ang": 2.195, "bond_order": 0.87, "charge": -0.4, "hydrogen_bonds_accepted": 0, "angle_from_the_leaving_atom": 112}, {"atoms": "Ga6–Cl9", "group": "Cl", "length_ang": 2.197, "bond_order": 0.85, "charge": -0.4, "hydrogen_bonds_accepted": 0, "angle_from_the_leaving_atom": 112}, {"atoms": "Ga6–F10", "group": "F", "length_ang": 1.853, "bond_order": 0.49, "charge": -0.59, "hydrogen_bonds_accepted": 2, "angle_from_the_leaving_atom": 104}]}, {"point": "saddle 2", "what": "Between the two ends of its descents, Ga6–N5 breaks.", "unstable_mode_per_cm": "65i", "that_mode_mostly_changes": ["N5–Ga6"], "free_energy_at_25_C_kJ_per_mol": {"ωB97M-V": 15.7, "PBE0-D3(BJ)": 33.6, "r²SCAN-D4": 20.4, "LC-ωPBE-D3(BJ)": 34.6, "ωB97M-V in C-PCM": 5.3}, "energy_without_thermal_terms_by_ωB97M-V_kJ_per_mol": -64.4, "centre": "Ga6", "centre's_charge": 1.09, "centre's_neighbours": [{"atoms": "Ga6–N5", "group": "NH₂(Ga), which leaves", "length_ang": 3.205, "bond_order": 0.07, "charge": -0.98, "hydrogen_bonds_accepted": 0}, {"atoms": "Ga6–Cl8", "group": "Cl", "length_ang": 2.2, "bond_order": 0.83, "charge": -0.42, "hydrogen_bonds_accepted": 0, "angle_from_the_leaving_atom": 78}, {"atoms": "Ga6–Cl9", "group": "Cl", "length_ang": 2.236, "bond_order": 0.8, "charge": -0.45, "hydrogen_bonds_accepted": 0, "angle_from_the_leaving_atom": 172}, {"atoms": "Ga6–F10", "group": "F", "length_ang": 1.842, "bond_order": 0.51, "charge": -0.59, "hydrogen_bonds_accepted": 1, "angle_from_the_leaving_atom": 70}, {"atoms": "Ga6–O12", "group": "OH", "length_ang": 1.862, "bond_order": 0.59, "charge": -0.83, "hydrogen_bonds_accepted": 2, "angle_from_the_leaving_atom": 75}]}, {"point": "the products' complex", "molecules": "GaH₁₂NO₅²⁺ + GaHOCl₂F⁻ + 2 H₂O", "free_energy_at_25_C_kJ_per_mol": {"ωB97M-V": -75.0, "PBE0-D3(BJ)": -54.5, "r²SCAN-D4": -71.2, "LC-ωPBE-D3(BJ)": -57.2, "ωB97M-V in C-PCM": -79.6}, "energy_without_thermal_terms_by_ωB97M-V_kJ_per_mol": -158.4, "centre": "Ga6", "centre's_charge": 1.1, "centre's_neighbours": [{"atoms": "Ga6–N5", "group": "NH₃(Ga), which leaves", "length_ang": 4.028, "bond_order": 0, "charge": -0.76, "hydrogen_bonds_accepted": 0}, {"atoms": "Ga6–O7", "group": "OH", "length_ang": 1.855, "bond_order": 0.6, "charge": -0.84, "hydrogen_bonds_accepted": 2}, {"atoms": "Ga6–Cl8", "group": "Cl", "length_ang": 2.202, "bond_order": 0.84, "charge": -0.42, "hydrogen_bonds_accepted": 0}, {"atoms": "Ga6–Cl9", "group": "Cl", "length_ang": 2.199, "bond_order": 0.85, "charge": -0.41, "hydrogen_bonds_accepted": 0}, {"atoms": "Ga6–F10", "group": "F", "length_ang": 1.844, "bond_order": 0.5, "charge": -0.59, "hydrogen_bonds_accepted": 2}]}], "barrier": {"at_25_C_kJ_per_mol": {"ωB97M-V": 63.7, "PBE0-D3(BJ)": 68.5, "r²SCAN-D4": 64.4, "LC-ωPBE-D3(BJ)": 69.8, "ωB97M-V in C-PCM": 51.6}, "range_over_the_methods_kJ_per_mol": 18.2, "that_range_as_percent_of_ωB97M-V's_barrier": 29, "by_ωB97M-V_it_runs": "from intermediate 1 to saddle 2", "its_parts_by_ωB97M-V_kJ_per_mol": {"energy_in_a_vacuum": 116.4, "the_continuum": -53.0, "zero_point_energy": -3.9, "thermal_enthalpy": -3.0, "minus_T_times_entropy": 7.2}, "the_same_rise_by_the_structures'_B3LYP-D4_kJ_per_mol": 67.8}, "rates": [{"celsius": 25, "barrier_by_ωB97M-V_kJ_per_mol": 63.7, "log10_of_the_rate_per_second_with_1_mol_per_L_of_etchant_with_its_parts_together": {"ωB97M-V": 1.6, "PBE0-D3(BJ)": 0.8, "r²SCAN-D4": 1.5, "LC-ωPBE-D3(BJ)": 0.6, "ωB97M-V in C-PCM": 3.7}}, {"celsius": 80, "barrier_by_ωB97M-V_kJ_per_mol": 64.7, "log10_of_the_rate_per_second_with_1_mol_per_L_of_etchant_with_its_parts_together": {"ωB97M-V": 3.3, "PBE0-D3(BJ)": 2.6, "r²SCAN-D4": 3.4, "LC-ωPBE-D3(BJ)": 2.4, "ωB97M-V in C-PCM": 5.1}}], "net_reaction": {"about": "That bond's reaction with the neutral reagent, between separate molecules in the continuum with no explicit water, each at 1 mol/L but for water, which is pure. The form of [OH][Ga]([OH])(<-[OH2])[NH][Ga](<-[OH2])([Cl])[Cl] that is used has NH₂(Ga)(Ga) and OH(Ga) in place of the named form's NH(Ga)(Ga) and OH₂(Ga), since none was found that is clearly lower by ωB97M-V. The form of [NH2][Ga]([OH])([OH])<-[OH2] that is used has NH₃(Ga) and OH(Ga) in place of the named form's NH₂(Ga) and OH₂(Ga), since none was found that is clearly lower by ωB97M-V. Against eight measured equilibria, ωB97M-V's net reactions are 28 kJ/mol (109%) too favourable for the four in which HF replaces a borate's OH, and 6 (47%) off on average for the rest. Against the NBS tables (Wagman et al., J. Phys. Chem. Ref. Data 11, Suppl. 2, 1982), ωB97M-V in SMD hydrates a lone HF 14 kJ/mol (43%) too weakly, and a water 4 kJ/mol (16%) too strongly, which by itself makes the side with HF too high.", "smiles": "F + [OH][Ga]([OH])(<-[OH2])[NH][Ga](<-[OH2])([Cl])[Cl] >> [NH2][Ga]([OH])([OH])<-[OH2] + [OH2]->[Ga]([F])([Cl])[Cl]", "free_energy_at_25_C_kJ_per_mol": {"ωB97M-V": -36.0, "PBE0-D3(BJ)": -27.5, "r²SCAN-D4": -35.8, "LC-ωPBE-D3(BJ)": -31.9, "CCSD(T)": -33.9, "ωB97M-V in C-PCM": -27.8}, "energy_without_thermal_terms_by_ωB97M-V_kJ_per_mol": -17.2}, "starts_in_the_search": 11084, "series": ["MCl₂(H₂O)–NHM(OH)₂(H₂O), in which what changes is the element M", "GaCl₂(H₂O)–NHGa(OH)₂(H₂O) with each etchant"], "structures_ang": {"the separate cluster": ["O -0.806 2.817 0.731", "Ga -0.280 1.371 -0.249", "O -0.263 1.582 -2.064", "O 1.573 0.936 0.286", "N -1.221 -0.248 0.352", "Ga -0.305 -1.973 0.116", "O 1.441 -1.564 0.618", "Cl -1.197 -3.506 1.437", "Cl -0.451 -2.572 -2.010", "H -0.575 3.653 0.298", "H -0.007 0.766 -2.522", "H -2.130 -0.288 -0.125", "H 1.878 1.396 1.087", "H -1.442 -0.135 1.349", "H 2.116 -2.152 0.248", "H 1.670 -0.081 0.448"], "the reactants' complex": ["O 0.240 0.861 -1.762", "Ga -0.654 -0.032 -0.179", "O -1.853 1.600 -0.201", "O -1.952 -0.846 -1.569", "N 0.500 -1.676 -0.150", "Ga 1.778 -2.066 -1.575", "O 0.488 0.890 1.170", "Cl 3.334 -3.490 -0.920", "Cl 0.644 -2.854 -3.314", "F -1.021 2.854 1.775", "O -2.405 1.044 3.064", "O 2.958 1.107 0.291", "O -1.915 -0.744 1.241", "O 2.489 -0.383 -1.951", "H 0.283 1.828 -1.693", "H 3.596 0.676 0.879", "H -1.620 2.219 0.582", "H -2.470 -1.605 -1.249", "H 1.020 -1.648 0.734", "H 1.440 1.042 0.877", "H 3.069 -0.347 -2.727", "H -2.008 0.839 3.924", "H 1.175 0.524 -1.949", "H -2.802 1.405 -0.148", "H -1.877 1.806 2.698", "H 2.924 0.544 -0.522", "H -0.121 -2.489 -0.066", "H -1.666 -1.585 1.659", "H -2.112 -0.088 1.995", "H -1.539 -1.134 -2.403", "H 0.077 1.749 1.487"], "saddle 1": ["O -0.094 -1.916 0.461", "Ga -0.496 -0.308 -0.697", "O -1.796 3.026 -0.062", "O -1.728 0.420 0.751", "N 1.071 0.832 -0.132", "Ga 2.637 -0.050 0.643", "O -2.115 -1.432 -1.349", "Cl 4.594 0.919 0.279", "Cl 2.288 0.326 2.882", "F 2.802 -0.769 -1.818", "O -1.295 1.147 -1.903", "O 2.504 -1.910 0.618", "O -0.723 -0.806 2.886", "O 0.497 -1.027 -2.221", "H -0.380 -1.778 1.396", "H -2.614 3.549 -0.067", "H -1.457 0.132 1.662", "H 0.162 -0.456 3.117", "H 1.374 1.357 -0.959", "H -2.402 -2.122 -0.726", "H -2.910 -0.915 -1.566", "H -1.793 1.405 0.734", "H -0.734 1.375 -2.663", "H 0.732 1.538 0.528", "H -1.478 1.989 -1.407", "H 2.796 -2.175 -0.271", "H 0.913 -2.055 0.519", "H -1.090 3.649 0.176", "H -1.146 -1.063 3.720", "H 1.611 -0.945 -2.077", "H 0.273 -1.940 -2.455"], "intermediate 1": ["O -1.941 -0.295 0.121", "Ga -0.093 -0.841 -0.090", "O 0.378 -2.439 -0.870", "O -0.255 -1.748 1.815", "N 1.260 0.362 0.701", "Ga 0.745 1.611 2.110", "O -0.115 0.081 -1.885", "Cl 2.477 2.370 3.225", "Cl -0.562 3.213 1.368", "F -0.233 0.562 3.284", "O 2.851 -2.081 -1.955", "O -2.830 0.108 2.529", "O 2.340 0.479 -2.676", "O -2.153 1.849 -1.465", "H -2.298 -0.153 1.062", "H 1.951 -2.283 -1.587", "H -1.013 -2.347 1.921", "H -0.316 -1.093 2.545", "H 2.013 -0.227 1.078", "H -0.695 0.875 -1.934", "H -1.993 2.690 -1.006", "H 0.450 -3.153 -0.220", "H -2.185 0.509 -0.414", "H 2.976 -2.706 -2.685", "H 2.461 0.611 -3.629", "H -2.019 0.409 2.987", "H -3.442 0.860 2.566", "H 2.635 -0.453 -2.497", "H 1.691 0.899 -0.061", "H -2.882 2.016 -2.082", "H 0.796 0.314 -2.253"], "saddle 2": ["O -0.735 0.723 0.306", "Ga -0.213 -0.715 -0.898", "O 0.217 -1.842 0.817", "O -1.738 -1.905 -1.083", "N 1.545 -0.707 -1.467", "Ga 2.922 1.064 0.821", "O 0.769 2.418 -2.384", "Cl 4.566 0.810 -0.620", "Cl 3.734 2.114 2.620", "F 2.384 -0.551 1.524", "O -1.792 -0.142 2.593", "O 1.465 2.074 0.253", "O -3.189 -1.939 1.007", "O -0.902 0.412 -2.474", "H 0.071 1.330 0.410", "H 0.401 -2.779 0.641", "H -2.346 -1.957 -0.247", "H -2.306 -1.746 -1.855", "H 2.105 -1.525 -1.235", "H 0.387 3.306 -2.457", "H 1.078 2.342 -1.445", "H -2.738 -1.342 1.651", "H -2.296 0.496 3.124", "H 1.716 -0.453 -2.439", "H -1.171 -0.560 3.211", "H -1.062 0.447 1.207", "H 1.447 2.936 0.699", "H 1.052 -1.456 1.188", "H -3.217 -2.810 1.433", "H -0.331 1.248 -2.520", "H -1.821 0.712 -2.383"], "the products' complex": ["O 2.158 -2.025 1.334", "Ga 0.624 -1.043 0.904", "O 0.673 0.132 2.576", "O -1.167 -0.133 0.553", "N 1.630 0.281 -0.282", "Ga -1.121 0.314 -3.223", "O -1.719 -0.879 -1.935", "Cl 0.306 -0.632 -4.608", "Cl -2.748 1.385 -4.245", "F -0.154 1.560 -2.268", "O 0.843 2.694 2.098", "O -0.588 -2.339 2.052", "O -1.009 2.517 0.108", "O 0.159 -2.257 -0.717", "H 1.982 -2.733 1.969", "H 0.780 1.127 2.422", "H -1.144 0.861 0.543", "H -1.531 -0.378 -0.344", "H 2.020 1.052 0.267", "H -0.560 -3.266 1.763", "H -2.541 -1.339 -2.171", "H 2.414 -0.185 -0.746", "H 1.711 2.967 1.765", "H 1.399 -0.136 3.163", "H 0.228 2.768 1.329", "H 1.043 0.701 -1.015", "H -1.527 -2.086 2.036", "H -1.805 3.069 0.083", "H -0.754 2.352 -0.826", "H -0.530 -1.859 -1.326", "H 0.928 -2.487 -1.262"]}, "run_times": ["search by a learned potential (OrbMol-v2) plus a model of solvation (31 atoms): 1,146 s on 32 vCPUs (Intel Xeon).", "convergence of saddles, with the descents to their ends, by B3LYP-D4 in C-PCM water, in PySCF, 3 runs (31 atoms): 658 to 1,334 s each on 16 vCPUs (AMD EPYC).", "relaxation of the lowest candidates by B3LYP-D4 in C-PCM water, in PySCF, 5 runs (31 atoms): 435 to 962 s each on 16 vCPUs (AMD EPYC).", "search by a learned potential (OrbMol-v2) plus a model of solvation, 11 runs (11 to 31 atoms): 32 to 1,411 s each on 16 vCPUs (AMD EPYC, Intel Xeon).", "vibrations by B3LYP-D4 in C-PCM water, in PySCF, 6 runs (31 atoms): 1,204 to 2,042 s each on 32 vCPUs (AMD EPYC, Intel Xeon).", "def2-TZVPD single points in PySCF, in four functionals in SMD water, and in ωB97M-V also in C-PCM and a vacuum, 8 runs (31 atoms): 1,109 to 1,498 s each on 8 vCPUs (AMD EPYC, Intel Xeon).", "relaxation of the lowest candidates by B3LYP-D4 in C-PCM water, in PySCF (16 atoms): 287 s on 8 vCPUs (AMD EPYC).", "vibrations by B3LYP-D4 in C-PCM water, in PySCF (16 atoms): 391 s on 16 vCPUs (AMD EPYC).", "relaxation of the lowest candidates by B3LYP-D4 in C-PCM water, in PySCF, 8 runs (2 to 15 atoms): 12 to 165 s each on 4 vCPUs (AMD EPYC, Intel Xeon).", "vibrations by B3LYP-D4 in C-PCM water, in PySCF, 4 runs (2 to 15 atoms): 7 to 311 s each on 4 vCPUs (AMD EPYC).", "search by a learned potential (OrbMol-v2) plus a model of solvation, 2 runs (2 to 7 atoms): 11 to 201 s each on 4 vCPUs (AMD EPYC).", "def2-TZVPD single points in PySCF, in four functionals in SMD water, and in ωB97M-V also in C-PCM and a vacuum, 5 runs (2 to 16 atoms): 11 to 517 s each on 4 vCPUs (AMD EPYC)."]}